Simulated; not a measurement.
{"formula": "Zr4Ru7P6", "space_group": "Im-3m", "property": "band gap", "method": {"name": "HSE06, without phonons or spin–orbit coupling", "program": "dft", "known_error": "In our tests HSE06 closed several narrow gaps, of up to 0.3 eV, and an optical one of 0.75 eV. A zero can also be false where the real crystal has a lower symmetry."}, "values": {"band_gap_eV": 0.0}, "structure": {"cell": {"a": 7.938}, "sites": [["Zr", "8c", 0.25, 0.25, 0.25], ["Ru", "2a", 0, 0, 0], ["Ru", "12d", 0.25, 0, 0.5], ["P", "12e", 0.3201, 0, 0]], "relaxed_in": "r²SCAN", "starting_structure": "a guess, made by putting other elements into a known structure and scaling its cell"}, "ground_state": {"method": "r²SCAN", "program": "dft", "energy_above_hull_meV_per_atom": 40, "band_gap_eV": 0.0, "magnetic_order": "none"}, "run_times": {"this_property": ["HSE06 single point with band energies (17 atoms, 4×4×4 k-mesh, bands at 1 k-point): 28 s on 16 vCPUs (AMD EPYC)."]}}